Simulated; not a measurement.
{"formula": "NaLi3SiO4", "space_group": "I4_1/a", "property": "point defect", "of": {"defect": "N on O's site", "site": ["O", "16f", 0.0519, 0.4234, 0.7009]}, "method": {"name": "r²SCAN supercell at one k-point, searched from several starting structures in PBEsol, relaxed in VASP, given its energies by single points in our DFT code, corrected for its size, and set against HSE06's band edges", "program": "VASP 6.6.1 for the supercells' structures, with our DFT code for their energies, our DFT code for the band edges and the permittivity, and pydefect 0.10.1 for the correction", "known_error": "Twenty-four acceptors' levels were 0.26 eV from measured ones on average, and mostly too deep; formation energies were 0.5 eV off for Schottky and Frenkel pairs, nearly all in halides, and a like calculation of neutral oxygen vacancies was 0.8 eV off. All those tests but the oxygen vacancies' had VASP's energies for the supercells, and not our DFT code's. The cells weren't relaxed again in our DFT code, which would usually change the energies only slightly. A capture's relaxation and emission peak are more sensitive to that."}, "notes": ["Each charge's spin was chosen at a k-point that splits degenerate levels, and in PBEsol unless another came close there, so a higher one may be the true one. Only the nearest neighbours are listed, so longer bonds may be left out. HSE06 often makes so wide a gap too narrow, by a few tenths of an eV or, in the widest, by over 2 eV, so levels may lie further from one edge or both than is given, and one just inside the true gap may be missed. The edges' error also passes into the formation energies of charged states, and of those with a shallow or localised carrier.", "The remaining notes are on the crystal's structure and ground state.", "The gap in r²SCAN is typically 20 to 30% too narrow, by our tests."], "values": {"host_band_gap_eV": 6.47, "stable_charges": [1, 0, -1], "transition_levels": [{"charges": "+1/0", "above_valence_band_eV": 1.52, "below_conduction_band_eV": 4.96}, {"charges": "0/-1", "above_valence_band_eV": 3.15, "below_conduction_band_eV": 3.33}], "formation_energy_with_fermi_level_at_valence_band_top_eV": {"+1": 0.52, "0": 2.03, "-1": 5.18}, "formation_energy_with_fermi_level_in_mid_gap_eV": 1.94, "growth_for_these_energies": {"favours_the_defect": "most", "chemical_potentials_from_elements_at_0_K_eV": {"N": -1.03, "O": -4.6}, "in_equilibrium_with": ["N₂ gas at 1000 K and 1 bar", "elemental Na", "solid Li₂O from the Materials Project", "solid Li₂SiN₂ from our own calculations"]}, "unpaired_electrons": {"+1": 2, "0": 1, "-1": 0}, "capture_of_a_carrier": {"charge_before": 0, "captures": "electron", "zero_phonon_line_eV": 3.33, "relaxation_energy_eV": null, "mean_phonon_energy_meV": null, "huang_rhys_factor": null, "classical_barrier_to_nonradiative_capture_eV": null, "emission_peak_if_radiative_eV": null, "emission_width_at_300_K_eV": null}}, "structure": {"origin_choice": 2, "cell": {"a": 10.731, "c": 12.571}, "sites": [["Na", "16f", 0.2214, 0.0136, 0.4046], ["Li", "16f", 0.0003, 0.385, 0.3212], ["Li", "16f", 0.0201, 0.092, 0.056], ["Li", "16f", 0.03, 0.0895, 0.5632], ["Si", "16f", 0.0383, 0.0691, 0.8054], ["O", "16f", 0.0397, 0.3982, 0.9138], ["O", "16f", 0.0519, 0.4234, 0.7009], ["O", "16f", 0.0829, 0.4235, 0.1834], ["O", "16f", 0.0951, 0.4138, 0.453]], "relaxed_in": "r²SCAN", "starting_structure": "a measured one from the Crystallography Open Database"}, "ground_state": {"method": "r²SCAN", "program": "our DFT code", "energy_above_hull_meV_per_atom": 0, "magnetic_order": "none"}, "notes_on_the_results": {"notes": ["Charges from +1 to −1 were calculated, in a supercell of 72 atoms whose images lie 9.9 Å apart. There, at one mean-value k-point, away from Γ, VASP relaxed 13 defect structures with PBEsol, and then, with r²SCAN, the best at each charge that the defect held. A relaxation stops, often at its first step in the second functional, once it is predicted to gain under 4 meV more in the first or 8 meV in the second, and that gain is counted. One that runs out of steps may have up to 50 meV left. The size correction (after Kumagai and Oba) uses a static permittivity of 7.4 to 8.1 by axis. Of three sites it is on the one that is lowest at a charge of −1, by 0.00 and 0.01 eV in PBEsol. Its other charges were started only there, and on another site its levels may differ. Of the four sites that O has, only three were calculated.", "Aligned by the mean electrostatic potential, HSE06's valence-band top lies 0.82 eV below r²SCAN's, and its conduction-band bottom 0.20 eV above r²SCAN's, whose gap is 5.46 eV with the supercell's settings. Unless it is said below, a deep level stays put while those edges move, so its depth changes by that edge's shift.", "The formation energies and levels are from single points in our DFT code with r²SCAN, at the same k-point, on the structures that VASP relaxed: the perfect cell's and the defect's at charges of +1, 0 and −1. The elements' energies are our DFT code's too, as the chemical potentials are. The structures, the spins, the orbitals that decide which states count and the relaxation that follows a capture are VASP's. So are r²SCAN's own gap and band edges above.", "At a charge of −1, it has 1 Si at 1.65 Å, 3 Li at 1.92 to 2.03 Å and 1 Na at 2.37 Å, where O had 1 Si at 1.63 Å, 3 Li at 1.94 to 2.15 Å and 1 Na at 2.45 Å. At a charge of 0, with one unpaired electron and 79% of the atoms' spin on one N, it has 1 Si at 1.71 Å, 3 Li at 2.00 to 2.19 Å and 1 Na at 2.48 Å, where O had 1 Si at 1.63 Å, 3 Li at 1.94 to 2.15 Å and 1 Na at 2.45 Å. At a charge of +1, with two unpaired electrons and 75% of the atoms' spin on one N, it has 1 Si at 1.78 Å, 3 Li at 2.09 to 2.48 Å and 1 Na at 2.67 Å, where O had 1 Si at 1.63 Å, 3 Li at 1.94 to 2.15 Å and 1 Na at 2.45 Å.", "At a charge of 0 the defect can capture an electron from the conduction-band bottom, which frees 3.33 eV. The energy that the atoms then give to phonons is too sensitive to the small forces that were left on the initial structure, so it isn't given, and nor is what follows from it. Any error in HSE06's gap passes into these energies.", "N₂ and O₂ are taken as no richer than at 1000 K and 1 bar, and all else is at 0 K. With the Fermi level less than 1.30 eV below the conduction-band bottom its energy is below zero, so it would form until it had pushed the Fermi level back."]}, "run_times": {"this_property": ["Our DFT code, r²SCAN single point (72 atoms, 16 k-points): 7 s on 16 vCPUs (AMD EPYC).", "Our DFT code, HSE06 single point with band energies (72 atoms, 2×2×2 k-mesh, bands at 2 k-points): 4.9 min on 16 vCPUs (AMD EPYC).", "Our DFT code, r²SCAN single point with band energies (72 atoms, 3×3×3 k-mesh, bands at 4 k-points): 11 s on 16 vCPUs (AMD EPYC).", "Our DFT code, r²SCAN DFPT Γ-point phonons, permittivity and Born charges with their ground state (72 atoms, 16 k-points, further k-points of its own for the field's response): 4.5 min on 16 vCPUs (AMD EPYC).", "pydefect, finite-size charge corrections, 14 runs: 2 to 3 s each on 4 vCPUs, summing to 37 s.", "Our DFT code, r²SCAN single point, 4 runs (72 atoms, 1 k-point): from 26 s (charged cell) to 79 s (spin-polarised, charged cell) on 4 vCPUs (Intel Xeon), summing to 2.9 min.", "Its runs, timed or not, include those on the perfect crystal, and any on an element, but not those behind its hull of competing phases."]}}